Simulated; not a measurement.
{"material": "amorphous SiO₂/largely crystalline HfO₂ with an oxide layer of 50% Al and 50% Ho, at 10.9×10¹⁴ cations/cm²", "family": "thinner and thicker dipole layers between amorphous silica and largely crystalline hafnia", "design": {"dopant": "Al", "codopant": "Ho", "share": 50, "cations": 12}, "added_cations_1e14_per_cm2": {"Al": 5.44, "Ho": 5.44}, "method": "Learned potentials made this structure. NEP89 quenched the two films, and PET-MAD relaxed them, and then, with every mass set to 25 u, melted the middle of the stack at 5000 K, held it at 3200 K for 4.5 ps, cooled it to 1400 K in 9 ps and then to 100 K, and relaxed it. r²SCAN in our DFT code at 500 eV (PAW, Γ point, dipole correction) then relaxed it for up to 12 steps, towards 0.12 eV/Å. Atoms tagged 0 stayed where the potentials put them, and those tagged 2 moved as one body. The undoped stacks' and crystalline oxides' values were calculated beforehand in our DFT code, with the same PAW files. A threshold shift is the vacuum step of a blank, which is the same stack with a layer of HfO₂, less this stack's. The learned potential is poor for open 4f shells, so it melted Y in place of Ho, and only the DFT relaxation tells the two apart. There Ho is trivalent, with its 4f electrons held in the core, so their levels are left out of the gap. The blank's layer has as many cations as this one. What HSE06 adds to the blank is taken from a blank with eight. No cell was tested for whether bonds still join the silica to the hafnia.", "check_against_measurements": "At this dose the method failed its check. With La, Al and Y, mean shifts from the blank were 0.37 V off, where predicting no shift gives 0.29, though the three came out in the measured order. From the stack with no layer, which wasn't the check's zero, they were 0.20 V off. The measured values were interpolated or scaled from other doses, and the other elements and quantities are unchecked at this one. Measured with Al alone, in other stacks: +40 mV for each 10¹⁴/cm² (Suarez-Segovia et al., IEEE Electron Device Letters), and +0.12 V for 0.56 nm of its oxide (Zheng et al., IEEE Transactions on Electron Devices, 2022). No measured shift was compared for Ho.", "limits": "There is no silicon channel, gate metal or fixed charge, and the layer was put at the interface by hand. The potentials have no explicit long-range electrostatics. PET-MAD's energies favour large dipoles more than r²SCAN's do, so it probably exaggerates differences between layers. The slab's free faces can set its gap. The melt's height is fixed by an assumed volume for each oxide, which the added thickness mostly repeats.", "note": "This is one small glass. Its step scatters from glass to glass by 0.6 to 1.2 V, depending on the layer, so only the mean of many is a prediction. A state's shares are as our DFT code divides it among the atoms, and another division would give other shares.", "caution": "Some of these results are doubtful; see the notes after them.", "zero_of_the_shifts": "The blank only adds HfO₂ to HfO₂, which should shift nothing, yet its vacuum step lies 0.41 ± 0.05 V from that of the stack with no layer, for an unknown cause. So the zero of these shifts is unsure by about that much, and those from the blank were mostly more negative than the measured ones. This layer's mean shift is negative from the blank and positive from the stack with no layer, so the calculation doesn't show which way it moves a threshold.", "threshold_shift_of_all_cells_V": {"mean": -0.282, "standard_error": 0.087, "cells": 128, "mean_from_the_stack_with_no_layer": 0.128}, "r2SCAN": {"vacuum_step_hafnia_less_silica_eV": -1.46, "slab_gap_eV": 4.184, "highest_filled_state_shares": {"O": 0.95, "Si": 0.0, "Hf": 0.02, "Ho": 0.02, "Al": 0.01}, "lowest_empty_state_shares": {"O": 0.4, "Si": 0.0, "Hf": 0.6, "Ho": 0.0, "Al": 0.0}, "threshold_shift_V": -0.819, "largest_force_left_eV_per_angstrom": 0.301, "dopants": {"Al": {"effective_coordination_number": 4.17, "oxygen_bond_angstrom": 1.782, "share_of_its_oxygens_on_Si": 0.59, "share_of_its_oxygens_on_Hf": 0.23}, "Ho": {"effective_coordination_number": 5.85, "oxygen_bond_angstrom": 2.289, "share_of_its_oxygens_on_Si": 0.34, "share_of_its_oxygens_on_Hf": 0.59}}, "Si_O_Si_bridges": 40, "oxygens_on_one_Si": 16, "O_O_bonds": 0}, "structure_from_the_learned_potentials": {"cell_angstrom": [10.5, 10.5, 30.0], "elements": "O O O Si O O Si O O Si Si Si O O Si Si O Si O Si O Si Si Si O O Si O Si O O O Si Si O O Si O O Si O O Si O O O O O O O O O O Si O Si Si O O Si O O O O O O O O Si O O O O Hf Hf O O O O O O O O Hf Hf O O Hf O O O Hf O O O O Hf Hf O O O O Hf O Hf O O O Hf O Hf Hf O O O O O Hf Hf Hf O O O Hf Hf O O Hf O Hf O O O Hf O Hf O O O O Hf O Hf O O O Ho O Ho Al O Ho O Ho O Al O Ho O O Al O O O Al Al O O O O Al Ho O O", "tags": "011011110011110001000010000011011101011110111101000011001110011110001010212112212221211212111111112222111222212212111221122122111222221121122211111111111111111111111111111111", "positions_angstrom": [[9.99, 1.163, 5.391], [8.265, 8.43, 12.42], [3.12, 5.793, 13.238], [6.334, 0.602, 7.181], [10.19, 8.346, 9.365], [0.496, 6.095, 14.589], [0.798, 4.512, 14.426], [2.074, 9.459, 9.593], [8.33, 4.993, 7.884], [7.31, 4.896, 9.148], [1.234, 2.737, 8.847], [5.721, 9.578, 9.292], [7.664, 9.329, 15.715], [0.596, 3.113, 10.315], [10.016, 8.405, 7.772], [2.273, 7.023, 7.001], [2.165, 5.665, 6.103], [9.258, 9.656, 15.333], [5.89, 4.426, 8.467], [10.462, 2.546, 6.18], [2.137, 4.033, 8.172], [7.879, 7.685, 5.958], [5.557, 6.297, 11.098], [8.198, 4.75, 6.267], [9.816, 9.944, 7.271], [5.176, 10.099, 6.629], [4.969, 8.501, 6.851], [7.59, 0.715, 6.163], [8.433, 4.387, 11.926], [6.74, 6.202, 9.991], [8.616, 7.689, 7.395], [5.118, 4.853, 11.788], [0.424, 2.858, 11.929], [0.921, 8.587, 10.385], [2.608, 6.528, 8.526], [7.988, 4.074, 10.368], [9.007, 10.452, 5.946], [1.119, 4.025, 12.891], [4.19, 6.919, 10.537], [6.728, 8.643, 12.199], [7.297, 4.112, 13.045], [3.49, 7.952, 6.407], [6.174, 9.203, 15.05], [0.504, 9.313, 11.727], [2.286, 1.536, 9.181], [2.302, 9.772, 13.993], [8.546, 9.016, 5.194], [3.043, 0.364, 11.601], [6.987, 0.029, 8.546], [0.841, 7.789, 7.05], [8.214, 6.169, 5.424], [1.482, 3.083, 5.82], [6.087, 9.566, 13.412], [3.452, 4.613, 12.186], [6.249, 7.796, 6.113], [5.566, 3.624, 7.068], [2.744, 6.337, 10.101], [5.622, 7.734, 15.379], [2.733, 4.823, 10.751], [2.477, 4.132, 6.588], [10.492, 2.224, 7.763], [9.169, 5.777, 12.196], [6.29, 9.203, 10.742], [4.488, 0.12, 9.44], [6.013, 7.184, 12.355], [5.664, 2.043, 7.381], [4.088, 3.887, 6.44], [4.992, 8.235, 8.44], [2.964, 0.272, 9.97], [6.736, 4.058, 6.02], [1.546, 7.143, 10.79], [9.41, 3.754, 5.837], [3.525, 0.438, 22.792], [9.753, 2.763, 17.703], [2.112, 5.694, 23.277], [7.602, 2.205, 21.246], [2.472, 9.136, 21.141], [8.733, 2.196, 24.757], [8.735, 9.192, 24.758], [0.557, 7.035, 17.374], [0.997, 0.445, 22.992], [6.248, 3.946, 22.992], [0.675, 9.196, 24.804], [6.456, 5.902, 18.993], [10.029, 0.444, 24.384], [8.028, 2.372, 16.803], [5.406, 10.478, 18.22], [2.113, 9.194, 23.277], [9.823, 8.309, 14.514], [8.734, 5.696, 24.759], [4.732, 2.236, 20.264], [8.541, 3.938, 20.681], [8.006, 6.371, 14.641], [2.732, 0.29, 18.854], [7.497, 5.773, 21.092], [5.104, 10.31, 15.546], [6.46, 9.19, 19.347], [2.578, 3.092, 16.98], [8.776, 7.439, 22.799], [3.483, 9.192, 24.75], [8.777, 0.44, 22.801], [0.674, 2.196, 24.805], [3.649, 7.522, 20.679], [5.187, 7.591, 18.457], [0.972, 5.918, 19.1], [6.249, 0.447, 22.991], [3.523, 3.942, 22.794], [0.995, 3.944, 22.989], [4.776, 7.444, 24.379], [7.845, 9.167, 21.103], [7.365, 9.196, 23.285], [2.111, 2.196, 23.276], [2.845, 9.042, 16.91], [5.922, 2.195, 24.805], [9.222, 0.531, 14.531], [3.235, 6.6, 16.125], [9.535, 2.464, 19.649], [4.776, 0.444, 24.377], [10.029, 3.944, 24.383], [3.516, 0.572, 20.639], [3.059, 1.561, 15.627], [0.998, 7.444, 22.991], [6.25, 7.446, 22.994], [3.478, 3.907, 20.557], [4.776, 3.944, 24.378], [5.923, 5.694, 24.806], [9.975, 5.393, 20.472], [3.817, 0.334, 17.07], [2.35, 2.199, 21.165], [7.363, 2.196, 23.284], [3.481, 2.193, 24.747], [3.483, 5.696, 24.749], [0.676, 5.694, 24.804], [10.028, 7.444, 24.383], [2.635, 7.31, 18.934], [8.97, 7.299, 20.741], [3.525, 7.44, 22.792], [4.791, 5.523, 20.15], [0.166, 7.687, 19.886], [8.774, 3.943, 22.801], [7.364, 5.695, 23.286], [5.923, 9.197, 24.805], [8.874, 0.578, 20.659], [7.727, 7.502, 19.124], [10.036, 3.804, 15.203], [1.008, 2.026, 17.322], [4.115, 0.956, 13.792], [5.268, 4.953, 14.782], [9.426, 6.014, 16.32], [3.681, 7.576, 17.487], [2.408, 4.258, 18.788], [0.987, 9.262, 18.528], [2.239, 4.264, 15.309], [1.475, 8.18, 15.273], [2.335, 5.74, 21.084], [8.98, 7.13, 13.346], [6.991, 5.751, 17.034], [8.207, 2.364, 14.521], [10.48, 10.399, 19.984], [9.341, 3.05, 12.287], [6.448, 6.192, 15.408], [5.998, 2.149, 14.061], [0.883, 1.488, 12.54], [4.347, 2.418, 17.591], [5.615, 3.748, 13.408], [1.54, 10.398, 12.561], [4.976, 9.199, 20.667], [7.65, 0.331, 19.12], [10.343, 9.606, 16.56], [3.854, 3.22, 12.945], [3.57, 5.48, 14.877], [6.33, 2.062, 18.52], [10.158, 4.668, 17.924], [7.21, 4.032, 19.154]]}, "structure_after_r2SCAN": {"cell_angstrom": [10.5, 10.5, 30.0], "elements": "O O O Si O O Si O O Si Si Si O O Si Si O Si O Si O Si Si Si O O Si O Si O O O Si Si O O Si O O Si O O Si O O O O O O O O O O Si O Si Si O O Si O O O O O O O O Si O O O O Hf Hf O O O O O O O O Hf Hf O O Hf O O O Hf O O O O Hf Hf O O O O Hf O Hf O O O Hf O Hf Hf O O O O O Hf Hf Hf O O O Hf Hf O O Hf O Hf O O O Hf O Hf O O O O Hf O Hf O O O Ho O Ho Al O Ho O Ho O Al O Ho O O Al O O O Al Al O O O O Al Ho O O", "tags": "011011110011110001000010000011011101011110111101000011001110011110001010212112212221211212111111112222111222212212111221122122111222221121122211111111111111111111111111111111", "positions_angstrom": [[9.99, 1.163, 5.391], [8.514, 8.234, 12.202], [3.116, 5.869, 13.026], [6.334, 0.602, 7.181], [10.208, 8.352, 9.358], [0.311, 6.223, 14.272], [0.713, 4.647, 14.244], [2.11, 9.468, 9.528], [8.33, 4.993, 7.884], [7.31, 4.896, 9.148], [1.257, 2.724, 8.803], [5.771, 9.548, 9.287], [7.859, 9.243, 15.72], [0.635, 3.05, 10.274], [10.016, 8.405, 7.772], [2.273, 7.023, 7.001], [2.165, 5.665, 6.103], [9.379, 9.804, 15.184], [5.89, 4.426, 8.467], [10.462, 2.546, 6.18], [2.137, 4.033, 8.172], [7.879, 7.685, 5.958], [5.582, 6.322, 11.065], [8.198, 4.75, 6.267], [9.816, 9.944, 7.271], [5.176, 10.099, 6.629], [4.969, 8.501, 6.851], [7.59, 0.715, 6.163], [8.475, 4.372, 11.822], [6.772, 6.216, 9.967], [8.616, 7.689, 7.395], [5.111, 4.848, 11.669], [0.442, 2.874, 11.886], [0.949, 8.632, 10.348], [2.608, 6.528, 8.526], [7.964, 4.006, 10.311], [9.007, 10.452, 5.946], [1.128, 4.113, 12.737], [4.213, 6.967, 10.538], [6.984, 8.541, 12.1], [7.319, 4.216, 12.94], [3.49, 7.952, 6.407], [6.4, 9.251, 14.921], [0.538, 9.418, 11.656], [2.341, 1.529, 9.043], [2.458, 9.862, 13.824], [8.546, 9.016, 5.194], [3.047, 0.482, 11.486], [6.987, 0.029, 8.546], [0.841, 7.789, 7.05], [8.214, 6.169, 5.424], [1.482, 3.083, 5.82], [6.465, 9.541, 13.306], [3.414, 4.626, 12.052], [6.249, 7.796, 6.113], [5.566, 3.624, 7.068], [2.762, 6.393, 10.092], [5.679, 7.842, 15.232], [2.732, 4.842, 10.616], [2.477, 4.132, 6.588], [10.492, 2.224, 7.763], [9.313, 5.693, 12.021], [6.413, 9.122, 10.689], [4.546, 0.097, 9.446], [6.113, 7.159, 12.331], [5.664, 2.043, 7.381], [4.088, 3.887, 6.44], [4.992, 8.235, 8.44], [2.999, 0.29, 9.87], [6.736, 4.058, 6.02], [1.579, 7.206, 10.804], [9.41, 3.754, 5.837], [3.72, 0.74, 22.257], [9.729, 3.283, 17.058], [2.308, 5.996, 22.742], [7.773, 2.503, 20.706], [2.763, 9.506, 20.465], [8.929, 2.498, 24.221], [8.931, 9.494, 24.222], [0.762, 7.42, 17.001], [1.193, 0.747, 22.456], [6.444, 4.248, 22.457], [0.871, 9.497, 24.268], [6.643, 6.176, 18.652], [10.225, 0.746, 23.849], [7.961, 2.619, 16.414], [5.26, 10.878, 18.483], [2.309, 9.496, 22.742], [9.933, 8.432, 14.433], [8.93, 5.998, 24.224], [4.939, 2.683, 19.866], [8.784, 4.219, 20.153], [8.091, 6.519, 14.446], [2.735, 0.874, 18.338], [7.714, 6.095, 20.569], [5.458, 10.466, 15.43], [6.68, 9.425, 18.966], [2.629, 3.18, 16.699], [8.972, 7.741, 22.264], [3.679, 9.494, 24.215], [8.973, 0.742, 22.266], [0.87, 2.497, 24.27], [3.912, 7.761, 20.175], [5.42, 7.936, 18.049], [1.186, 6.212, 18.621], [6.445, 0.749, 22.456], [3.719, 4.244, 22.258], [1.191, 4.246, 22.454], [4.972, 7.746, 23.843], [8.084, 9.441, 20.559], [7.56, 9.498, 22.749], [2.307, 2.498, 22.741], [3.086, 9.312, 16.6], [6.118, 2.497, 24.27], [9.119, 0.566, 14.279], [3.288, 6.826, 15.767], [9.653, 2.773, 19.053], [4.972, 0.746, 23.842], [10.225, 4.246, 23.848], [3.761, 0.892, 20.054], [3.145, 1.655, 15.353], [1.194, 7.746, 22.456], [6.446, 7.748, 22.458], [3.618, 4.191, 20.104], [4.972, 4.246, 23.843], [6.119, 5.996, 24.271], [10.2, 5.696, 20.023], [4.069, 0.586, 16.787], [2.54, 2.492, 20.641], [7.559, 2.498, 22.748], [3.677, 2.495, 24.212], [3.679, 5.998, 24.213], [0.872, 5.995, 24.268], [10.224, 7.746, 23.848], [2.9, 7.501, 18.446], [9.236, 7.592, 20.232], [3.721, 7.742, 22.257], [4.963, 5.845, 19.712], [0.467, 7.976, 19.497], [8.97, 4.245, 22.266], [7.56, 5.997, 22.75], [6.119, 9.499, 24.27], [9.04, 0.898, 20.079], [8.078, 7.739, 18.518], [10.03, 3.767, 14.916], [0.92, 2.366, 16.892], [4.133, 1.046, 13.533], [5.258, 5.031, 14.558], [9.196, 6.901, 16.327], [3.958, 7.826, 17.018], [2.526, 4.505, 18.329], [1.277, 9.58, 18.219], [2.167, 4.468, 15.144], [1.594, 8.307, 15.091], [2.51, 6.032, 20.601], [9.31, 7.019, 13.236], [7.014, 5.959, 16.71], [8.158, 2.411, 14.247], [10.679, 10.675, 19.618], [9.34, 3.008, 12.195], [6.489, 6.262, 15.061], [6.003, 2.169, 13.723], [0.938, 1.564, 12.585], [4.577, 2.656, 17.147], [5.619, 3.801, 13.201], [1.584, 10.489, 12.473], [5.385, 9.164, 20.429], [7.791, 0.562, 18.543], [10.488, 9.876, 16.358], [3.811, 3.251, 12.822], [3.562, 5.579, 14.651], [6.486, 2.379, 18.204], [10.097, 5.192, 17.448], [7.374, 4.32, 18.721]]}, "notes_on_the_results": {"known_limit": "Where our DFT code holds a lanthanide's 4f shell in the core, it uses pslibrary's PAW files with an added f projector. That projector was set by agreement with VASP, so a repeat in VASP isn't wholly independent. "}, "run_times": ["melt and quench of 2 cells with the learned potential PET-MAD, 64 runs (174 atoms): 2,247 to 5,195 s each on 4 vCPUs (AMD EPYC, Intel Xeon).", "r²SCAN relaxation in our DFT code, 128 runs (174 atoms): 154 to 872 s each on 16 vCPUs (AMD EPYC, Intel Xeon).", "HSE06 single point in our DFT code, 4 runs (174 atoms): 819 to 1,365 s each on 16 vCPUs (AMD EPYC, Intel Xeon)."]}